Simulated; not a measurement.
{"formula": "Mn3PS8", "space_group": "R-3m", "property": "orbital make-up of the electronic states", "method": {"name": "r²SCAN+rVV10, with Löwdin's projections of the states", "program": "our DFT code", "known_error": "In our tests on 61 crystals, our DFT code and VASP agreed within 0.05 eV on a centre and 1 point on a share nine times in ten, but another choice of orbitals often changes a share by 10 to 60% of itself, and typically moves a centre by 0.1 eV, or by 0.3 for an early metal's d and 0.7 for a metal's p."}, "notes": ["Our DFT code projects the states on free atoms' orbitals, made orthogonal by Löwdin's method, and our own script averages over energy, so counts and shares are approximate.", "A shell's centre is the mean energy of the middle 80% of its filled states, over all its element's atoms, and its marks are the means around their 10% and 90% points. Its count includes its share of the bonds, so a formally empty shell has one too.", "Energies are from the valence-band top, and states are counted down to −12 eV, or −17 for P 3p and S 3p. A shell may have gaps between its marks, so its centre is a mean and needn't be a level. Weight in a distant band can pull a mark far out, and the centre too.", "The shares of the highest filled and the lowest empty state are means over any states that are degenerate with them. Those within 0.3 eV can differ, since a flatter band nearby can outweigh that state.", "The rest of the states lies in shells that aren't named, such as most elements' outer s, or in no orbital, as between the atoms. Most metals' empty p shells aren't projected on, so their neighbours' counts and shares take in part of that weight.", "The remaining notes are on the crystal's structure and ground state.", "Without a U, the gap in r²SCAN+rVV10 of a compound with moments on an open d shell can be several times too narrow.", "r²SCAN+rVV10 can choose the wrong magnetic order, or give one to a crystal that really has none."], "values": {"filled_shells": {"Mn 3d": {"electrons_per_atom": 5.3, "centre_eV": -3.64, "lower_mark_eV": -5.4, "upper_mark_eV": -1.9}, "P 3p": {"electrons_per_atom": 2.8, "centre_eV": null, "lower_mark_eV": null, "upper_mark_eV": -3.2}, "S 3p": {"electrons_per_atom": 4.5, "centre_eV": -3.54, "lower_mark_eV": -6.3, "upper_mark_eV": -1.3}}, "shares_within_0.3_eV_of_the_valence_band_top_percent": {"Mn 3d": 51, "S 3p": 31, "P 3p": 1, "the rest": 17}, "shares_within_0.3_eV_of_the_conduction_band_bottom_percent": {"Mn 3d": 56, "S 3p": 36, "the rest": 8}, "shares_of_the_highest_filled_state_percent": {"Mn 3d": 49, "S 3p": 34, "the rest": 17}, "shares_of_the_lowest_empty_state_percent": {"Mn 3d": 88, "S 3p": 5, "the rest": 7}}, "structure": {"cell": {"a": 6.658, "c": 17.195}, "sites": [["Mn", "9d", 0.5, 0, 0.5], ["P", "3b", 0, 0, 0.5], ["S", "6c", 0, 0, 0.2434], ["S", "18h", 0.1642, 0.8358, 0.5744]], "relaxed_in": "r²SCAN+rVV10", "starting_structure": "a calculated one from the Alexandria database"}, "ground_state": {"method": "r²SCAN+rVV10", "program": "our DFT code", "energy_above_hull_meV_per_atom": 29, "magnetic_order": "antiferromagnetic"}, "notes_on_the_results": {"notes": ["Part of P 3p lies far down, among the s bands, which pull its lower mark down to −14.2 eV, and can pull its centre too, which comes out at −7.83 eV, so neither is given as a value."]}, "run_times": {"this_property": ["Our DFT code, r²SCAN+rVV10 single point with density of states (24 atoms, 5×5×5 k-mesh, 10×10×10 k-mesh for the density of states, spin-polarised): 62 s on 16 vCPUs (AMD EPYC)."]}}